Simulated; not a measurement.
{"material": "amorphous Si₇₈Zr₂₂ oxynitride with 55% N", "nominal_atomic_percent": {"N": 33.59, "O": 27.48, "Si": 30.37, "Zr": 8.56}, "how_its_cells_were_made": "The learned potential PET-MAD-S 1.6 cooled 6 melts of about 101 atoms (starting temperature 3700 to 4400 K) at 81 to 97 K/ps, with its pressure corrected to DFT's, to 45% of their starting temperature, and then to 300 K in a few ps. VASP, in r²SCAN+rVV10 without spin, then relaxed each glass's atoms and volume at 0 K. Springs kept the hot anions from pairing. So fast a quench leaves more disorder than a real glass has, and the composition may really crystallise or unmix.", "cell": "Number 4 of 6. One cell's values scatter about the glass's.", "atoms_in_the_cell": {"N": 34, "O": 29, "Si": 31, "Zr": 9}, "structure": {"method": "A learned potential's quench, last relaxed in r²SCAN+rVV10 by our DFT code.", "cubic_cell_side_angstrom": 10.958, "positions_angstrom": {"N": [[7.57, 8.8, 0.42], [3.92, 6.08, 8.28], [10.4, 9.18, 7.96], [6.56, 10.02, 5.1], [2.32, 5.8, 10.36], [2.32, 3.63, 8.78], [3.44, 9.67, 8.8], [4.9, 4.84, 10.71], [2.34, 1.28, 2.45], [7.59, 7.72, 6.16], [8.54, 7.21, 8.52], [7.26, 7.65, 3.24], [3.2, 3.52, 4.05], [5.46, 10.15, 10.14], [6.71, 4.41, 2.59], [10.05, 10.42, 10.76], [0.88, 1.69, 0.19], [3.03, 1.94, 6.56], [0.91, 1.32, 4.86], [3.8, 0.4, 4.6], [10.69, 10.85, 2.81], [4.89, 3.47, 7.6], [4.46, 2.77, 1.56], [9.31, 2.04, 10.17], [0.04, 5.86, 8.84], [6.46, 5.59, 7.7], [4.59, 5.03, 5.52], [6.79, 3.11, 10.95], [10.7, 4.6, 0.48], [8.53, 4.41, 9.06], [8.56, 6.32, 1.59], [9.64, 0.44, 6.5], [9.21, 9.01, 4.75], [2.01, 3.85, 1.44]], "O": [[8.57, 5.46, 4.25], [5.71, 10.35, 1.9], [9.43, 5.62, 6.72], [10.17, 2.94, 7.5], [8.2, 2.19, 2.03], [4.51, 7.61, 10.45], [0.82, 8.54, 3.76], [5.92, 8.22, 8.26], [3.43, 0.33, 0.3], [10.82, 7.07, 0.27], [7.78, 10.23, 8.45], [5.57, 0.88, 6.5], [3.94, 1.56, 9.2], [1.35, 10.01, 1.01], [10.9, 2.54, 2.55], [9.74, 8.78, 2.06], [0.11, 6.15, 2.72], [10.88, 6.66, 5.15], [7.45, 0.49, 0.3], [1.98, 4.95, 6.09], [7.64, 2.21, 8.01], [5.98, 2.03, 3.73], [10.72, 4.06, 4.88], [2.43, 6.31, 3.99], [1.64, 10.48, 6.68], [0.35, 0.69, 8.69], [4.03, 9.42, 6.28], [8.27, 2.65, 4.63], [1.98, 7.83, 7.2]], "Si": [[0.95, 6.92, 3.86], [3.96, 6.16, 9.98], [9.87, 5.33, 5.19], [3.01, 3.05, 2.48], [10.68, 10.03, 1.27], [4.87, 8.75, 9.35], [5.02, 10.54, 5.59], [3.04, 5.02, 4.86], [7.37, 2.86, 3.28], [10.62, 0.95, 10.14], [2.34, 0.81, 5.59], [5.74, 3.9, 1.06], [7.62, 5.88, 2.99], [9.37, 5.68, 8.42], [6.54, 10.15, 0.49], [8.13, 7.98, 1.76], [7.48, 8.62, 4.74], [4.04, 0.03, 9.75], [1.97, 0.56, 0.92], [2.75, 9.22, 7.28], [10.19, 5.98, 1.36], [7.01, 7.16, 7.64], [10.35, 9.36, 3.62], [0.63, 5.83, 10.41], [7.98, 2.0, 0.39], [0.49, 3.21, 1.16], [9.05, 2.87, 8.66], [10.87, 10.69, 7.44], [4.9, 5.22, 7.17], [3.41, 2.64, 8.01], [0.73, 1.24, 3.21]], "Zr": [[8.92, 9.07, 9.51], [9.66, 7.9, 6.55], [4.69, 2.74, 5.49], [6.5, 3.91, 9.0], [7.59, 0.34, 6.87], [10.09, 2.29, 5.6], [4.64, 0.81, 2.67], [3.07, 3.64, 10.64], [1.92, 5.69, 7.89]]}}, "density": {"method": "The volume that VASP's r²SCAN+rVV10 gave after the learned potential's quench.", "known_error": "It was 4% from the measured density (root mean square) in 45 oxide glasses and dense films.", "g_per_cm3": 3.32}, "thermal_conductivity": {"method": "Calculated by the harmonic theory of Allen and Feldman, in r²SCAN+rVV10 without spin, by our plane-wave PAW DFT code. That relaxed the cell's atoms again at its volume, to 0.003 eV/Å, and found its force constants by perturbation theory, at 500 eV and Γ. They were interpolated to 4×4×4 wavevectors, with the long-ranged forces of the Born charges. A mode's diffusivity sums its couplings to the others by the heat flux, and we gave that sum's delta function a Gaussian's standard deviation of 1.5 meV, which is four spacings of the lower half of the modes. The modes have Bose–Einstein statistics, and the structure is frozen at every temperature. Anharmonicity, the long free paths of sound waves, any electrons' heat and a film's interfaces are left out.", "known_error": "It usually reads low, and it failed its check on films. For about 55 bulk oxide glasses at room temperature, it gave a median 0.8 of the measured value, and 0.65 to 1.1 for eight in ten. About a quarter of those were measured as diffusivities, which we multiplied by our own heat capacities. For 19 oxide and nitride films the median was 0.8 too, but that range was 0.5 to 1.6, and it predicted the changes between one laboratory's films no better than assuming none. In–Zn and In–Ga–Zn oxides read 0.45 to 0.75, and no oxide of Hf or Zr could be checked. Other temperatures are nearly unchecked, and the cold values can be much lower still, as Si₃N₄'s was at 100 K.", "at_300_k_w_per_m_k": 0.854, "along_x_y_and_z_at_300_k_w_per_m_k": [0.822, 0.809, 0.931], "by_temperature_w_per_m_k": {"100 K": 0.362, "150 K": 0.539, "200 K": 0.673, "250 K": 0.776, "300 K": 0.854, "400 K": 0.962, "500 K": 1.03, "600 K": 1.07}}, "dielectric_response": {"method": "Perturbation theory in r²SCAN+rVV10 by our DFT code, on a shifted 2×2×2 mesh, with the ions' part from the harmonic modes at Γ. One soft mode can dominate that part in a cell.", "known_error": "These weren't themselves checked against measurements. In 356 oxide cells both constants were a median 2% above those of a method in VASP, whose static constant erred by about 25% against measured oxides. That one was 1.6 to 1.8 times too high for five of nine films with much La or Zr, and only 0.4 to 0.6 of the four highest measured constants, those of Nb₂O₅, SrTa₂O₆, LaLuO₃ and a bismuth borate.", "electronic_dielectric_constant": 3.73, "static_dielectric_constant": 8.7, "mean_born_charges_e": {"N": -2.42, "O": -2.03, "Si": 3.29, "Zr": 4.34}}, "run_times": ["r²SCAN+rVV10 relaxation, perturbation theory with a field and Allen–Feldman sums in our DFT code (103 atoms): 449 s on 16 vCPUs (AMD EPYC)."]}